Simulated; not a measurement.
{"formula": "Y2VO4(AsO4)", "space_group": "I-4m2", "property": "Raman spectrum", "method": {"name": "harmonic modes at Γ, from force constants, Born charges and Raman tensors by perturbation theory in r²SCAN, with Placzek's formula for a powder's areas at 532 nm and 300 K, off resonance", "program": "The DFT code, with our own scripts for the modes, their symmetries and their areas", "known_error": "In our tests on 40 insulators, half of 110 measured Raman lines were met within 1.4%, and nine in ten within 7%; the line of largest area was the one that is measured strongest in 8 of 10 crystals (whose spectra we took from memory), and no efficiency was set against a measured one."}, "notes": ["Strongest means of largest area. Widths aren't calculated, and a narrow line may stand taller.", "Only a few kinds of bond are examined in naming a mode's motion, so it may also stretch others.", "Stability away from Γ wasn't calculated.", "The remaining notes are on the crystal's structure and ground state.", "In our tests on thirteen oxides of pentavalent V, the gap in r²SCAN was from 13% narrower than the measured one to 30% wider, and more often wider."], "caution": "Some of these results are doubtful; see the notes after them.", "structure": {"cell": {"a": 7.099, "c": 6.291}, "sites": [["Y", "2a", 0, 0, 0], ["Y", "2c", 0, 0.5, 0.25], ["V", "2b", 0, 0, 0.5], ["As", "2d", 0, 0.5, 0.75], ["O", "8i", 0.1837, 0, 0.6747], ["O", "8i", 0.3187, 0, 0.0765]], "relaxed_in": "r²SCAN", "starting_structure": "a calculated one, made by putting other elements into a structure from the Materials Project or the Crystallography Open Database and relaxing it with the learned potential PET-OMat"}, "values": {"lines_allowed_by_symmetry": 22, "strongest_line_cm-1": 912, "strongest_line_percent_of_area": 28, "strongest_line_efficiency_1e-9_per_cm_per_sr": 200, "total_efficiency_1e-9_per_cm_per_sr": 710, "lines": [{"frequency_cm-1": 131, "symmetry": "E", "area_percent_of_strongest": "<1", "kinetic_energy_and_motion": "O 33%, Y 29%, As 24%"}, {"frequency_cm-1": 161, "symmetry": "B2", "area_percent_of_strongest": 9, "kinetic_energy_and_motion": "Y 80%"}, {"frequency_cm-1": 167, "symmetry": "E", "area_percent_of_strongest": 14, "kinetic_energy_and_motion": "O 62%, Y 38%"}, {"frequency_cm-1": 205, "symmetry": "E", "area_percent_of_strongest": "<1", "kinetic_energy_and_motion": "Y 53%, O 28%"}, {"frequency_cm-1": 248, "symmetry": "B1", "area_percent_of_strongest": 17, "kinetic_energy_and_motion": "O 100%"}, {"frequency_cm-1": 248, "symmetry": "B2", "area_percent_of_strongest": "<1", "kinetic_energy_and_motion": "Y 49%, O 42%"}, {"frequency_cm-1": 253, "symmetry": "E", "area_percent_of_strongest": 24, "kinetic_energy_and_motion": "O 50%, Y 25%"}, {"frequency_cm-1": 259, "symmetry": "B2", "area_percent_of_strongest": 2, "kinetic_energy_and_motion": "O 36%, As 26%, Y 25%"}, {"frequency_cm-1": 293, "symmetry": "E", "area_percent_of_strongest": 4, "kinetic_energy_and_motion": "O 87%"}, {"frequency_cm-1": 313, "symmetry": "E", "area_percent_of_strongest": "<1", "kinetic_energy_and_motion": "O 75%"}, {"frequency_cm-1": 344, "symmetry": "B1", "area_percent_of_strongest": 5, "kinetic_energy_and_motion": "O 100%"}, {"frequency_cm-1": 388, "symmetry": "A1", "area_percent_of_strongest": 72, "kinetic_energy_and_motion": "O 100%"}, {"frequency_cm-1": 408, "symmetry": "E", "area_percent_of_strongest": 2, "kinetic_energy_and_motion": "O 85%"}, {"frequency_cm-1": 450, "symmetry": "B2", "area_percent_of_strongest": 3, "kinetic_energy_and_motion": "O 62%, As 21%"}, {"frequency_cm-1": 470, "symmetry": "A1", "area_percent_of_strongest": 2, "kinetic_energy_and_motion": "O 100%"}, {"frequency_cm-1": 495, "symmetry": "B2", "area_percent_of_strongest": 6, "kinetic_energy_and_motion": "O 78%"}, {"frequency_cm-1": 791, "symmetry": "E", "area_percent_of_strongest": 2, "kinetic_energy_and_motion": "O 78%; stretches As–O"}, {"frequency_cm-1": 829, "symmetry": "B2", "area_percent_of_strongest": 4, "kinetic_energy_and_motion": "O 65%, V 32%; stretches V–O"}, {"frequency_cm-1": 837, "symmetry": "E", "area_percent_of_strongest": 31, "kinetic_energy_and_motion": "O 74%, V 21%; stretches V–O"}, {"frequency_cm-1": 860, "symmetry": "B2", "area_percent_of_strongest": 39, "kinetic_energy_and_motion": "O 82%, As 15%; stretches As–O"}, {"frequency_cm-1": 874, "symmetry": "A1", "area_percent_of_strongest": 26, "kinetic_energy_and_motion": "O 100%; stretches As–O"}, {"frequency_cm-1": 912, "symmetry": "A1", "area_percent_of_strongest": 100, "kinetic_energy_and_motion": "O 100%; stretches V–O"}], "optical_modes_by_where_symmetry_allows_them": {"Raman": "4A1 + 2B1", "Raman and infrared": "7B2 + 9E", "neither Raman nor infrared": "2A2"}, "mean_electronic_permittivity": 3.65}, "ground_state": {"method": "r²SCAN", "program": "dft", "energy_above_hull_meV_per_atom": 0, "magnetic_order": "none"}, "notes_on_the_results": {"notes": ["The line at 388 cm⁻¹ is 72% as strong as the strongest, so the calculation's error could make them change places.", "In the vibration at 912 cm⁻¹, with the largest move of an atom taken as 0.1 Å, the first-order changes of length include +0.02 Å for As–O (1.69 Å long), +0.10 Å for V–O (1.71 Å long) and −0.09 to 0.00 Å for Y–O (2.29 to 2.43 Å long, and changing most at 2.29).", "For the three strongest lines, the sites with at least 15% of the kinetic energy are: O1 (96%) in the A1 line at 912 cm⁻¹; O1 (55%) and O2 (45%) in the A1 line at 388 cm⁻¹; O2 (74%) and As (15%) in the B2 line at 860 cm⁻¹. An element's sites are numbered in the structure's order.", "Polar modes are given at their transverse frequencies, with only the Raman area that is scattered within about 15 cm⁻¹ of those. Their longitudinal and oblique waves scatter at other frequencies, up to 953 cm⁻¹, and are left out of the lines, the total and the shares."]}, "run_times": {"this_property": ["r²SCAN DFPT Γ-point phonons, permittivity and Born charges with their ground state (12 atoms, 4×4×4 k-mesh, further k-points of its own for the field's response): 21 s on 16 vCPUs (AMD EPYC).", "r²SCAN DFPT Raman tensors and χ⁽²⁾ with their ground state (12 atoms, 3×3×3 k-mesh, further k-points of its own for the field's response): 27 s on 16 vCPUs (AMD EPYC).", "Together these used 13 vCPU-minutes."]}}